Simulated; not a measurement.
{"formula": "ZrTaCr", "space_group": "Imma", "property": "optical response and colour of a metal", "method": {"name": "r²SCAN", "program": "dft", "known_error": "In our tests on 21 metals, its reflectance near 633 nm missed the measured one by 4 percentage points in the median, but by 19 to 28 in copper, TiN and AuAl₂, and in an earlier test by 38 in VN."}, "notes": ["The spectrum is that of independent particles, without local fields or spin–orbit coupling. The free electrons' damping isn't calculated, but taken as 0.1 eV. The transitions between bands are smeared by 0.1 eV, and their lifetimes, which would smooth peaks and dips, are left out.", "A reflectance is a flat surface's at normal incidence, and the colour is that of its mirror reflection in daylight. They and ε are means over polarisations. The film is free-standing and has that mean ε, and the sunlight is AM1.5G. The sphere is far smaller than the wavelength, and a value for a range is a mean over photon energy.", "These are the figures of the magnetic order that is given, and can change much with that order. The plasma energy and colour can be far off if the moments are false.", "The lowest plasmon is taken as the first energy at which ε₁ rises through zero with an ε₂ under 2, or under 5 if that zero is sharp. The strongest peak of energy loss can lie far higher. Over 8 eV ε₁ often grazes zero, so the plasmon can be many eV wide, and another zero could have counted. Its energy hasn't been tested against measurement.", "The remaining notes are on the crystal's structure and ground state.", "r²SCAN puts the magnetic metals Cr, Fe and Co too low in energy beside many of their compounds, so one that has been made can seem unstable, most of all where that element is among its competing phases.", "r²SCAN can give a metal moments that are too large, or that the real one lacks, and can choose the wrong order."], "structure": {"cell": {"a": 5.283, "b": 5.545, "c": 7.52}, "sites": [["Zr", "4e", 0, 0.25, 0.6252], ["Ta", "4a", 0, 0, 0], ["Cr", "4c", 0.25, 0.25, 0.25]], "relaxed_in": "r²SCAN", "starting_structure": "a guess, made by putting other elements into a known structure and scaling its cell"}, "values": {"unscreened_plasma_energy_of_free_electrons_eV": 3.36, "least_unscreened_plasma_energy_over_polarisations_eV": 3.21, "polarisation_of_plasmon_and_onset": "none, as they are those of the mean ε", "lowest_plasmon_eV": 9.34, "interband_onset_eV": null, "reflectance_percent": {"450 nm": 54, "550 nm": 61, "633 nm": 62, "650 nm": 62}, "permittivity_at_633_nm": {"ε1": -3.6, "ε2": 31}, "interband_ε2": {"0.5 eV": 66, "0.75 eV": 42, "1 eV": 36, "1.25 eV": 35, "1.5 eV": 40, "2 eV": 30, "3 eV": 16, "5 eV": 11}, "plasmonic_quality_−ε1/ε2_at_633_nm": 0.12, "colour_CIELAB": {"L*": 82, "a*": 0, "b*": 6, "C*": 6}, "sunlight_absorbed_by_an_opaque_piece_percent": 39, "daylight_through_a_10_nm_film_percent": 17, "width_of_hyperbolic_range_eV": 0.0, "absorption_of_a_small_sphere_in_water_um2_per_um3": {"400 to 700 nm": 13, "700 to 1350 nm": 3.6}, "mean_interband_ε2_from_800_to_2500_nm": 41}, "ground_state": {"method": "r²SCAN", "program": "dft", "energy_above_hull_meV_per_atom": 81, "magnetic_order": "antiferromagnetic"}, "notes_on_the_results": {"notes": ["The free electrons' plasma energy is 3.36 eV (3.2 along a, 3.3 along b and 3.5 along c). The mean ε₁ first rises through zero at 0.84 eV, but with an ε₂ of 42 that is too damped to count as a plasmon. The lowest zero that is sharp, or has little loss, is the plasmon at 9.34 eV.", "The mean ε₂ of the transitions between bands is already over 1 at 0.3 eV, the lowest energy that is looked at, so no onset is given. A clear window, in which it stays under 1 just above the plasmon, is looked for only where the plasmon lies under 5 eV.", "The absorption of a small sphere of it in water has no strong, clear peak between 0.5 and 5 eV, but rises to 50 μm² per μm³ by 5 eV. The sphere's plasmon needs ε₁ near −3.5 and a small ε₂.", "From 2.69 eV to 3.15 eV, ε₁ is negative for one polarisation and positive for another, and that is the widest of several such stretches. But to count as hyperbolic it has to be larger in size than ε₂ in both, and no such range is 0.05 eV wide. Within that stretch it comes nearest at 3.04 eV, where ε is −5.3 + 15i along a, 0.72 + 16i along b and −2.4 + 16i along c."]}, "run_times": {"this_property": ["r²SCAN single point with independent-particle optics (6 atoms, 800 k-points, 400-point k-mesh for the optics, 103 bands, k·p interpolation between the k-points, spin-polarised): 59 s on 16 vCPUs (AMD EPYC)."]}}